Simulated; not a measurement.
{"formula": "Mg3PtIn3", "space_group": "P6_3/mmc", "property": "orbital make-up of the electronic states", "method": {"name": "r²SCAN, with Löwdin's projections of the states", "program": "our DFT code", "known_error": "In our tests on 61 crystals, our DFT code and VASP agreed within 0.05 eV on a centre and 1 point on a share nine times in ten, but another choice of orbitals often changes a share by 10 to 60% of itself, and typically moves a centre by 0.1 eV, or by 0.3 for an early metal's d and 0.7 for a metal's p."}, "notes": ["Our DFT code projects the states on free atoms' orbitals, made orthogonal by Löwdin's method, and our own script averages over energy, so counts and shares are approximate.", "A shell's centre is the mean energy of the middle 80% of its filled states, over all its element's atoms, and its marks are the means around their 10% and 90% points. Its count includes its share of the bonds, so a formally empty shell has one too.", "Energies are from the Fermi level, and states are counted down to −12 eV, or −17 for In 5s and In 5p. A shell may have gaps between its marks, so its centre is a mean and needn't be a level. Weight in a distant band can pull a mark far out, and the centre too.", "Densities of states are of both spins, and are converged to about 5%, except beside narrow peaks and in dips. Those at the Fermi level are averaged over about 0.1 eV, so beside a steep edge they take in its tail.", "The rest of the states lies in shells that aren't named, such as most elements' outer s, or in no orbital, as between the atoms. Most metals' empty p shells aren't projected on, so their neighbours' counts and shares take in part of that weight.", "These states are calculated without spin–orbit coupling, which would split In 5p and Pt 5d."], "values": {"filled_shells": {"Pt 5d": {"electrons_per_atom": 9.3, "centre_eV": -3.84, "lower_mark_eV": -4.8, "upper_mark_eV": -2.5}, "In 5s": {"electrons_per_atom": 1.3, "centre_eV": -5.47, "lower_mark_eV": -8.4, "upper_mark_eV": -1.5}, "In 5p": {"electrons_per_atom": 2.4, "centre_eV": -3.19, "lower_mark_eV": -7.1, "upper_mark_eV": -0.6}}, "states_at_the_fermi_level_per_eV_per_atom": 0.31, "mean_states_per_eV_per_atom_in_ranges_from_the_fermi_level": {"−1.5 to 0 eV": 0.32, "−0.3 to 0 eV": 0.32, "0 to 0.3 eV": 0.31, "0 to 1.5 eV": 0.34}, "shares_at_the_fermi_level_percent": {"In 5p": 54, "In 5s": 13, "Pt 5d": 7, "the rest": 26}, "states_at_the_fermi_level_per_eV_per_atom_of_its_element": {"Pt 5d": 0.15, "In 5s": 0.094, "In 5p": 0.39}}, "structure": {"cell": {"a": 8.758, "c": 4.456}, "sites": [["Mg", "6h", 0.557, 0.114, 0.25], ["Pt", "2c", "1/3", "2/3", 0.25], ["In", "6h", 0.1471, 0.2942, 0.25]], "relaxed_in": "r²SCAN", "starting_structure": "a calculated one from the Alexandria database"}, "ground_state": {"method": "r²SCAN", "program": "our DFT code", "energy_above_hull_meV_per_atom": 76, "magnetic_order": "none"}, "notes_on_the_results": {"notes": ["Within 1.5 eV of the Fermi level the density of states, per eV and atom and averaged over about 0.1 eV, is highest (0.46) at the upper end of that range. Within 1.5 eV of the Fermi level it is lowest (0.26) at −0.90 eV."]}, "run_times": {"this_property": ["Our DFT code, r²SCAN single point with density of states (14 atoms, 200 k-points, 1,215-point k-mesh for the density of states): 23 s on 16 vCPUs (AMD EPYC)."]}}